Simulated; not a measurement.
{"material": "amorphous SiO₂/largely crystalline HfO₂ with an oxide layer of 50% Ba and 50% Nd", "family": "dipole layers between amorphous silica and largely crystalline hafnia", "design": {"dopant": "Ba", "codopant": "Nd", "share": 50}, "added_cations_1e14_per_cm2": {"Ba": 3.63, "Nd": 3.63}, "method": "Learned potentials made this structure. NEP89 quenched the two films, and PET-MAD relaxed them, and then, with every mass set to 25 u, melted the middle of the stack at 5000 K, held it at 3200 K for 4.5 ps, cooled it to 1400 K in 9 ps and then to 100 K, and relaxed it. r²SCAN in our DFT code at 500 eV (PAW, Γ point, dipole correction) then relaxed it for up to 12 steps, towards 0.12 eV/Å. Atoms tagged 0 stayed where the potentials put them, and those tagged 2 moved as one body. The undoped stacks' and crystalline oxides' values were calculated beforehand in our DFT code, with the same PAW files. A threshold shift is the vacuum step of a blank, which is the same stack with a layer of HfO₂, less this stack's. The learned potential is poor for open 4f shells, so it melted La in place of Nd, and only the DFT relaxation tells the two apart. There Nd is trivalent, with its 4f electrons held in the core, so their levels are left out of the gap.", "check_against_measurements": "This method missed its check: for six elements, differences between mean shifts were 0.32 V off, where 0.25 was allowed and predicting no change gives 0.44. That supports a large change's direction, and not its size. The other quantities are unchecked. No measured shift was compared for Ba. No measured shift was compared for Nd.", "limits": "There is no silicon channel, gate metal or fixed charge, and the layer was put at the interface by hand. The potentials have no explicit long-range electrostatics. PET-MAD's energies favour large dipoles more than r²SCAN's do, so it probably exaggerates differences between layers. The slab's free faces can set its gap. The melt's height is fixed by an assumed volume for each oxide, which the added thickness mostly repeats.", "note": "This is one small glass. Its step scatters from glass to glass by 0.6 to 1.2 V, depending on the layer, so only the mean of many is a prediction. A state's shares are as our DFT code divides it among the atoms, and another division would give other shares.", "caution": "Some of these results are doubtful; see the notes after them.", "zero_of_the_shifts": "The blank only adds HfO₂ to HfO₂, which should shift nothing, yet its vacuum step lies 0.26 ± 0.05 V from that of the stack with no layer, for an unknown cause. So the zero of these shifts is unsure by about that much, and those from the blank were mostly more negative than the measured ones.", "threshold_shift_of_all_cells_V": {"mean": -1.04, "standard_error": 0.076, "cells": 128, "mean_from_the_stack_with_no_layer": -0.775}, "r2SCAN": {"vacuum_step_hafnia_less_silica_eV": -1.696, "slab_gap_eV": 4.035, "highest_filled_state_shares": {"O": 0.94, "Si": 0.05, "Hf": 0.0, "Ba": 0.0, "Nd": 0.0}, "lowest_empty_state_shares": {"O": 0.4, "Si": 0.0, "Hf": 0.59, "Ba": 0.0, "Nd": 0.0}, "threshold_shift_V": 0.052, "largest_force_left_eV_per_angstrom": 0.115, "dopants": {"Ba": {"effective_coordination_number": 5.69, "oxygen_bond_angstrom": 2.715, "share_of_its_oxygens_on_Si": 0.36, "share_of_its_oxygens_on_Hf": 0.64}, "Nd": {"effective_coordination_number": 5.62, "oxygen_bond_angstrom": 2.38, "share_of_its_oxygens_on_Si": 0.26, "share_of_its_oxygens_on_Hf": 0.74}}, "Si_O_Si_bridges": 45, "oxygens_on_one_Si": 6, "O_O_bonds": 0}, "structure_from_the_learned_potentials": {"cell_angstrom": [10.5, 10.5, 29.0], "elements": "O Si Si O O Si Si O O Si O O Si O O O O O Si O O O O O O O O O Si O O Si O O O Si Si O O O Si O O O Si O O Si O O Si Si Si O Si O O O O Si O O Si Si Si O Si Si O O O O O O Hf O Hf Hf O O O O Hf Hf O Hf O O O O O O Hf Hf O O Hf Hf O O Hf O O Hf Hf O O O O Hf Hf O O Hf O O Hf O O O O O Hf O O Hf O Hf O Hf O O O O Hf O O O Hf O O O O Hf O Ba Ba O O Nd Nd Ba O Ba Nd O O O O Nd O O", "tags": "011101000001011010001111010101010000000011110111101000111001010111011001112211222121221112221211221122122221111211211122121212111222221211221121111111111111111111", "positions_angstrom": [[0.079, 10.281, 7.428], [7.14, 1.079, 13.007], [6.985, 5.655, 10.687], [1.138, 3.584, 9.62], [1.404, 2.57, 7.224], [6.956, 3.246, 8.889], [5.028, 10.358, 6.792], [2.867, 2.865, 5.114], [10.083, 4.404, 7.447], [9.795, 4.608, 5.836], [2.537, 8.238, 8.196], [8.419, 2.941, 9.52], [1.362, 2.436, 5.602], [9.007, 8.874, 11.474], [4.382, 0.453, 10.691], [9.0, 10.304, 5.268], [7.65, 7.038, 10.101], [5.268, 10.115, 8.371], [1.043, 3.939, 8.024], [8.203, 4.44, 5.485], [8.629, 9.165, 8.906], [5.535, 6.182, 11.353], [2.083, 2.733, 12.201], [0.705, 8.998, 9.985], [4.459, 1.349, 6.488], [0.612, 10.15, 12.556], [0.972, 0.906, 5.212], [4.318, 8.3, 10.207], [0.024, 10.211, 5.79], [0.87, 4.97, 11.871], [4.045, 9.175, 6.259], [5.093, 1.966, 10.936], [6.815, 3.069, 7.268], [0.403, 8.743, 5.269], [2.076, 5.134, 7.629], [9.358, 0.05, 8.48], [3.682, 5.298, 7.851], [0.218, 3.483, 5.075], [10.279, 6.094, 5.386], [7.656, 1.917, 5.149], [4.231, 6.722, 10.573], [8.072, 1.198, 11.675], [3.473, 2.741, 14.975], [4.325, 3.314, 11.152], [0.621, 7.326, 6.009], [3.926, 5.673, 9.396], [5.683, 1.648, 12.478], [5.123, 9.7, 9.923], [6.593, 9.447, 10.55], [2.228, 7.192, 5.798], [0.13, 9.012, 11.566], [4.264, 2.882, 5.96], [7.805, 0.562, 6.014], [8.265, 0.832, 7.559], [9.038, 1.978, 10.65], [6.048, 2.109, 9.629], [6.617, 4.765, 9.346], [6.435, 10.212, 6.009], [4.238, 3.925, 7.217], [1.398, 6.402, 11.398], [4.31, 6.599, 7.097], [1.193, 6.536, 9.807], [3.308, 7.849, 6.807], [1.026, 3.438, 11.258], [1.106, 7.865, 8.87], [9.835, 0.866, 9.773], [7.058, 3.302, 5.697], [7.958, 8.606, 10.272], [3.026, 6.498, 11.684], [5.545, 3.432, 5.08], [0.199, 7.421, 7.593], [10.06, 2.796, 11.586], [7.453, 2.239, 19.086], [4.385, 7.179, 20.332], [4.281, 3.736, 22.399], [0.399, 3.739, 23.873], [5.167, 8.948, 19.644], [3.119, 0.382, 17.291], [5.696, 5.491, 21.916], [3.167, 5.486, 22.111], [2.841, 0.235, 23.922], [4.629, 0.365, 15.873], [6.945, 1.986, 23.499], [0.661, 5.549, 19.786], [8.418, 5.487, 22.111], [6.946, 8.985, 23.5], [4.685, 2.068, 18.09], [9.799, 0.35, 20.288], [9.781, 7.184, 20.302], [8.09, 7.235, 23.923], [5.65, 3.739, 23.871], [5.694, 1.989, 21.914], [1.873, 3.648, 15.722], [1.696, 8.984, 23.501], [9.849, 1.986, 18.162], [1.893, 3.791, 19.889], [1.695, 5.485, 23.502], [4.282, 7.237, 22.4], [4.061, 9.227, 18.036], [9.847, 3.703, 20.238], [1.695, 1.986, 23.499], [0.4, 0.239, 23.873], [1.537, 7.314, 19.169], [9.533, 3.736, 22.399], [9.532, 7.238, 22.4], [0.399, 7.241, 23.875], [0.445, 1.99, 21.916], [7.747, 0.223, 16.729], [6.731, 10.327, 19.433], [8.651, 3.773, 18.423], [5.707, 5.686, 19.753], [3.168, 8.985, 22.111], [10.051, 5.299, 18.135], [8.466, 0.422, 18.563], [8.091, 0.235, 23.922], [2.122, 2.227, 17.754], [6.014, 5.726, 16.238], [4.736, 3.729, 20.204], [2.84, 7.233, 23.924], [3.167, 1.988, 22.11], [7.512, 4.097, 16.788], [8.417, 8.987, 22.111], [3.38, 3.679, 18.516], [2.841, 3.736, 23.925], [5.7, 4.494, 14.763], [9.531, 0.237, 22.398], [4.379, 0.274, 20.325], [5.68, 1.738, 19.821], [0.207, 2.868, 15.128], [4.281, 0.237, 22.398], [5.649, 0.241, 23.872], [0.446, 5.491, 21.917], [8.418, 1.988, 22.109], [5.649, 7.24, 23.875], [0.575, 9.011, 19.773], [0.446, 8.99, 21.915], [7.554, 5.169, 19.388], [1.696, 0.122, 19.251], [6.946, 5.485, 23.501], [5.696, 8.99, 21.916], [9.698, 9.228, 18.294], [4.945, 5.091, 17.95], [8.091, 3.735, 23.924], [0.721, 1.955, 19.648], [7.536, 7.015, 16.074], [9.934, 0.521, 15.035], [8.995, 4.432, 13.838], [7.789, 4.91, 11.802], [1.877, 10.132, 16.043], [6.185, 9.136, 15.68], [8.573, 7.169, 18.169], [2.448, 7.288, 16.491], [2.311, 4.851, 17.35], [2.876, 0.6, 13.34], [5.966, 2.339, 15.829], [7.683, 2.098, 14.157], [6.385, 7.496, 18.825], [0.645, 7.564, 12.197], [4.836, 7.211, 15.686], [3.883, 4.415, 13.136], [6.978, 10.144, 13.725], [2.167, 5.203, 14.588]]}, "structure_after_r2SCAN": {"cell_angstrom": [10.5, 10.5, 29.0], "elements": "O Si Si O O Si Si O O Si O O Si O O O O O Si O O O O O O O O O Si O O Si O O O Si Si O O O Si O O O Si O O Si O O Si Si Si O Si O O O O Si O O Si Si Si O Si Si O O O O O O Hf O Hf Hf O O O O Hf Hf O Hf O O O O O O Hf Hf O O Hf Hf O O Hf O O Hf Hf O O O O Hf Hf O O Hf O O Hf O O O O O Hf O O Hf O Hf O Hf O O O O Hf O O O Hf O O O O Hf O Ba Ba O O Nd Nd Ba O Ba Nd O O O O Nd O O", "tags": "011101000001011010001111010101010000000011110111101000111001010111011001112211222121221112221211221122122221111211211122121212111222221211221121111111111111111111", "positions_angstrom": [[0.079, 10.281, 7.428], [7.158, 1.05, 12.778], [6.967, 5.658, 10.615], [1.12, 3.602, 9.623], [1.404, 2.57, 7.224], [6.968, 3.282, 8.861], [5.028, 10.358, 6.792], [2.867, 2.865, 5.114], [10.083, 4.404, 7.447], [9.795, 4.608, 5.836], [2.537, 8.238, 8.196], [8.453, 3.016, 9.442], [1.362, 2.436, 5.602], [9.02, 8.83, 11.459], [4.402, 0.456, 10.655], [9.0, 10.304, 5.268], [7.633, 7.04, 10.053], [5.268, 10.115, 8.371], [1.043, 3.939, 8.024], [8.203, 4.44, 5.485], [8.627, 9.178, 8.913], [5.527, 6.17, 11.325], [2.037, 2.848, 12.241], [0.687, 9.023, 9.932], [4.459, 1.349, 6.488], [0.618, 10.242, 12.411], [0.972, 0.906, 5.212], [4.283, 8.309, 10.222], [0.024, 10.211, 5.79], [0.764, 5.032, 11.836], [4.045, 9.175, 6.259], [5.078, 1.992, 10.838], [6.815, 3.069, 7.268], [0.403, 8.743, 5.269], [2.076, 5.134, 7.629], [9.358, 0.05, 8.48], [3.682, 5.298, 7.851], [0.218, 3.483, 5.075], [10.279, 6.094, 5.386], [7.656, 1.917, 5.149], [4.22, 6.726, 10.561], [8.041, 1.172, 11.433], [3.519, 2.86, 14.81], [4.206, 3.275, 10.991], [0.621, 7.326, 6.009], [3.904, 5.682, 9.393], [5.71, 1.758, 12.375], [5.123, 9.685, 9.909], [6.58, 9.412, 10.533], [2.228, 7.192, 5.798], [0.138, 9.045, 11.505], [4.264, 2.882, 5.96], [7.805, 0.562, 6.014], [8.265, 0.832, 7.559], [9.066, 2.025, 10.546], [6.074, 2.13, 9.58], [6.568, 4.796, 9.269], [6.435, 10.212, 6.009], [4.238, 3.925, 7.217], [1.39, 6.434, 11.401], [4.31, 6.599, 7.097], [1.205, 6.567, 9.813], [3.308, 7.849, 6.807], [0.975, 3.493, 11.258], [1.107, 7.873, 8.855], [9.903, 0.928, 9.7], [7.058, 3.302, 5.697], [7.954, 8.597, 10.263], [3.026, 6.469, 11.685], [5.545, 3.432, 5.08], [0.199, 7.421, 7.593], [10.03, 2.805, 11.57], [7.673, 2.106, 18.411], [4.679, 7.048, 19.714], [4.576, 3.588, 21.772], [0.694, 3.591, 23.247], [5.442, 8.814, 19.034], [3.33, 0.327, 16.827], [5.991, 5.343, 21.29], [3.462, 5.338, 21.484], [3.136, 0.087, 23.295], [4.765, 0.364, 15.32], [7.239, 1.838, 22.873], [0.972, 5.388, 19.05], [8.713, 5.339, 21.485], [7.24, 8.837, 22.873], [4.862, 1.954, 17.558], [10.069, 0.196, 19.686], [10.069, 7.026, 19.655], [8.385, 7.087, 23.296], [5.945, 3.591, 23.245], [5.989, 1.841, 21.287], [1.864, 3.74, 15.522], [1.991, 8.836, 22.874], [10.062, 1.795, 17.555], [2.193, 3.61, 19.499], [1.99, 5.337, 22.875], [4.577, 7.089, 21.774], [4.39, 9.155, 17.396], [10.127, 3.564, 19.543], [1.99, 1.838, 22.873], [0.694, 0.091, 23.246], [1.842, 7.229, 18.596], [9.828, 3.588, 21.773], [9.826, 7.09, 21.773], [0.694, 7.093, 23.249], [0.74, 1.842, 21.289], [7.952, -0.098, 16.248], [7.004, 10.199, 18.952], [8.894, 3.629, 17.736], [5.989, 5.546, 19.148], [3.463, 8.837, 21.485], [10.23, 5.206, 17.432], [8.713, 0.256, 18.013], [8.386, 0.087, 23.295], [2.283, 2.188, 17.313], [6.156, 5.743, 15.737], [5.04, 3.595, 19.624], [3.135, 7.085, 23.297], [3.462, 1.84, 21.484], [7.636, 4.01, 16.218], [8.712, 8.839, 21.485], [3.603, 3.58, 18.085], [3.136, 3.588, 23.298], [5.77, 4.488, 14.298], [9.826, 0.089, 21.772], [4.625, 0.127, 19.698], [5.954, 1.584, 19.226], [0.156, 3.039, 15.025], [4.575, 0.089, 21.772], [5.944, 0.093, 23.245], [0.741, 5.343, 21.29], [8.712, 1.84, 21.483], [5.944, 7.092, 23.248], [0.818, 8.85, 19.168], [0.741, 8.842, 21.289], [7.824, 5.048, 18.754], [1.955, -0.03, 18.636], [7.241, 5.337, 22.874], [5.991, 8.842, 21.29], [9.941, 9.043, 17.695], [5.098, 4.967, 17.394], [8.386, 3.587, 23.297], [0.955, 1.828, 19.064], [7.751, 6.904, 15.501], [10.048, 0.599, 14.684], [8.964, 4.545, 13.748], [7.781, 4.854, 11.667], [2.072, 10.133, 15.564], [6.299, 9.109, 15.246], [8.799, 7.035, 17.585], [2.578, 7.338, 15.987], [2.319, 4.889, 17.238], [2.991, 0.596, 13.129], [5.956, 2.408, 15.366], [7.772, 1.993, 13.943], [6.612, 7.346, 18.143], [0.717, 7.648, 12.199], [4.963, 7.174, 15.18], [3.864, 4.419, 12.948], [6.941, 10.069, 13.329], [2.176, 5.288, 14.397]]}, "notes_on_the_results": {"known_limit": "Where our DFT code holds a lanthanide's 4f shell in the core, it uses pslibrary's PAW files with an added f projector. That projector was set by agreement with VASP, so a repeat in VASP isn't wholly independent. "}, "run_times": ["melt and quench of 2 cells with the learned potential PET-MAD, 64 runs (162 atoms): 2,136 to 4,537 s each on 4 vCPUs (AMD EPYC, Intel Xeon).", "r²SCAN relaxation in our DFT code, 128 runs (162 atoms): 134 to 1,223 s each on 16 vCPUs (AMD EPYC, Intel Xeon).", "HSE06 single point in our DFT code, 4 runs (162 atoms): 414 to 756 s each on 16 vCPUs (AMD EPYC, Intel Xeon)."]}